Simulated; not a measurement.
{"formula": "SrCaRu2O8", "space_group": "P-3m1", "property": "Mössbauer parameters", "of": {"nucleus": "99Ru"}, "method": {"name": "r²SCAN", "program": "dft", "known_error": "In our tests its isomer shifts missed 11 measured ones by 0.06 mm/s on average, of a range of 1.9."}, "notes": ["The parameters are for atoms at rest. Velocities are for the γ ray of 89.4 keV. The coupling is eQVzz, for the excited level's tabulated quadrupole moment Q of +231 mb (Stone, IAEA, INDC(NDS)-0833, 2021).", "The hyperfine field rests on the calculated magnetic order, leaves out its orbital and dipolar parts, which can be as large, and isn't given as a value. In our tests on two oxides, with parallel spins, it was 0.9 and 2.9 times the measured one.", "The isomer shift is against Ru metal, from the density at the nucleus by a straight line that is fitted to the measured shifts of 11 sites. Four of those are complex ions, which we calculated in salts of our own choice. We haven't compared this nucleus's calculated couplings with measured ones.", "The gradients are those of the magnetic state, whose order, uneven filling of the orbitals or slight distortion can give a site a gradient or an asymmetry that the structure's symmetry forbids.", "The gradient at Ru depends on how its open d shell is filled, which spin–orbit coupling, left out here, can change. In our tests on four salts of Fe with nearly degenerate d orbitals, the splittings were mostly 1.6 to 3 times too large.", "The remaining notes are on the crystal's structure and ground state.", "r²SCAN can choose the wrong magnetic order, or give one to a crystal that really has none."], "caution": "The crystal's structure or ground state is in some doubt; see the notes after the results.", "values": {"sites": {"Ru": {"isomer_shift_mm_per_s": 0.46, "quadrupole_coupling_mm_per_s": 0.26, "Vzz_1e21_V_per_m2": 3.42, "asymmetry": 0.03, "Vzz_axis": "along c (towards a neighbouring O)", "contact_hyperfine_field_T": null}}}, "structure": {"cell": {"a": 5.808, "c": 7.255}, "sites": [["Sr", "1a", 0, 0, 0], ["Ca", "1b", 0, 0, 0.5], ["Ru", "2d", "1/3", "2/3", 0.2065], ["O", "2d", "1/3", "2/3", 0.9658], ["O", "6i", 0.1643, 0.8357, 0.2762]], "relaxed_in": "r²SCAN", "starting_structure": "a calculated one from the Alexandria database"}, "ground_state": {"method": "r²SCAN", "program": "dft", "energy_above_hull_meV_per_atom": 104, "magnetic_order": "antiferromagnetic"}, "notes_on_the_results": {"notes": ["At Ru the calculation gives a contact hyperfine field of size 30.3 T.", "By Löwdin's projections, Ru's d orbitals hold 5.94 electrons, and dxy + dx²−y² − (dxz + dyz)/2 − dz² is −0.08, with z along the axis of Vzz. These counts move charge from anions to cations, so they compare only between sites with like neighbours, and to about 0.03 electron. A positive imbalance makes Vzz more positive, but uneven p orbitals, which aren't counted, often outweigh it.", "The remaining notes are on the crystal's structure and ground state.", "Without a U, the gap in r²SCAN of a compound with moments on an open d shell can be several times too narrow.", "The ground state leaves out spin–orbit coupling, which is strong on Ru, and can change or remove the moments, and with them the order and any gap."]}, "run_times": {"this_property": ["r²SCAN single point with electric field gradients (24 atoms, 120 k-points, spin-polarised): 39 s on 16 vCPUs (AMD EPYC).", "r²SCAN single point (24 atoms, 120 k-points, spin-polarised): 60 s on 16 vCPUs (AMD EPYC).", "Together these used 26 vCPU-minutes."]}}